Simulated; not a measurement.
{"formula": "SrPtAl", "space_group": "P4/nmm", "property": "relaxed structure and formation energy", "method": {"name": "r²SCAN", "program": "our DFT code", "known_error": "On alloys and other crystals with few anions or none in our tests, it missed measured formation enthalpies by 0.05 eV per atom and volumes by 1.5% on average. Its competing phases and elements may have used one too. Put on one zero, their energies agreed within 0.13 meV per atom in nine of ten, but about one magnetic run in fifty ended in another state."}, "notes": ["A learned potential took the relaxation's first steps, and DFT finished it. No distortion of lower symmetry was looked for, except any that an order of spins or orbitals brings, so the crystal may be unstable against one.", "The values with spin–orbit coupling rest on a further run, with no atom moved. All the others leave it out. In our tests on six compounds, our DFT code and VASP differed by 0.01 eV per atom on average in the coupling's effect on the formation energy.", "The hull is built from a list of measured and predicted phases of these elements, in the same method. Most of those were relaxed by a learned potential and then loosely by DFT, which in a few left the potential's cell as it was.", "In our tests the cohesive energies of 22 transition metals missed by 0.4 eV per atom on average, and a compound carries its elements' errors in proportion.", "The states at the Fermi level are averaged over about 0.1 eV.", "The formation energy is relative to fcc Sr (ferromagnetic in r²SCAN, unlike the real metal; the moments lower it by about 8 meV per atom), fcc Pt and fcc Al."], "structure": {"origin_choice": 2, "cell": {"a": 4.314, "c": 7.567}, "sites": [["Sr", "2c", 0.25, 0.25, 0.3421], ["Pt", "2c", 0.25, 0.25, 0.8213], ["Al", "2a", 0.75, 0.25, 0]], "relaxed_in": "r²SCAN", "before_relaxation": {"source": "a calculated one from the Alexandria database", "space_group": "P4/nmm", "origin_choice": 2, "cell": {"a": 4.372, "c": 7.461}, "sites": [["Sr", "2c", 0.25, 0.25, 0.3439], ["Pt", "2c", 0.25, 0.25, 0.8195], ["Al", "2a", 0.75, 0.25, 0]]}}, "values": {"formation_energy_eV_per_atom": -0.947, "energy_above_hull_meV_per_atom": 0, "cohesive_energy_eV_per_atom": 4.64, "band_gap_eV": 0.0, "states_at_fermi_level_per_eV_per_atom": 0.6, "unenhanced_sommerfeld_coefficient_mJ_per_K2_per_mol_of_atoms": 1.4, "density_g_per_cm3": 7.3, "volume_Å3_per_atom": 23.47, "magnetic_order": "none", "formation_energy_with_spin_orbit_eV_per_atom": -0.931, "band_gap_with_spin_orbit_eV": 0.0, "states_at_fermi_level_with_spin_orbit_per_eV_per_atom": 0.6, "dimensions_of_bonding": 3, "is_polar": false, "nearest_neighbours_Å": {"Pt–Al": 2.55, "Sr–Pt": 3.29}, "neighbours": {"Sr": "5 Pt (4 at 3.29 and 1 at 3.63 Å), 4 Al at 3.37 Å and 4 Sr at 3.87 Å", "Pt": "4 Al at 2.55 Å and 5 Sr (4 at 3.29 and 1 at 3.63 Å)", "Al": "4 Pt at 2.55 Å, 4 Al at 3.05 Å and 4 Sr at 3.37 Å [distorted cuboctahedron]"}, "lowest_mixture_of_other_formulas": [{"formula": "Sr3Pt3Al2", "space_group": "Pnma", "share_of_atoms": 0.667, "formation_energy_eV_per_atom": -0.96, "structure_is_by_analogy": true}, {"formula": "SrPtAl2", "space_group": "Cmcm", "share_of_atoms": 0.333, "formation_energy_eV_per_atom": -0.888, "structure_is_by_analogy": true}], "energy_above_that_mixture_meV_per_atom": -11}, "notes_on_the_results": {"notes": ["Another structure of this formula, one built by analogy with a form of SrPtGa, in space group P2_13, lies 3 meV per atom above the crystal, which counts as a tie, and its volume is about 8% larger.", "The relaxed crystal is itself among the listed phases, one from Alexandria.", "No lower state came from starting with parallel spins."]}, "run_times": {"relaxation_and_ground_state": ["The learned potential PET-MAD, first guess at the structure, which DFT may not use (6 atoms): 10 s on 4 vCPUs (AMD EPYC).", "Our DFT code, r²SCAN single point, 5 runs (6 atoms): from 6 s (216 k-points, light settings) to 12 s (216 k-points, spin-polarised, light settings) on 4 vCPUs (AMD EPYC), summing to 51 s.", "Our DFT code, r²SCAN relaxation (6 atoms, 294 k-points, 6 steps): 16 s on 4 vCPUs (AMD EPYC).", "Our DFT code, r²SCAN single point with band energies (6 atoms, 300 k-points, bands at 160 k-points): 15 s on 4 vCPUs (AMD EPYC).", "Our DFT code, r²SCAN single point with density of states (6 atoms, 128 k-points, 1,024-point k-mesh for the density of states): 15 s on 4 vCPUs (AMD EPYC).", "Our DFT code, r²SCAN+SOC single point with density of states (6 atoms, 128 k-points, 1,024-point k-mesh for the density of states): 15 s on 16 vCPUs (AMD EPYC).", "Together these used 11 vCPU-minutes."]}}